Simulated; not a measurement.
{"formula": "IrGa3", "space_group": "P4_2/mnm", "property": "surface energy and band edges", "of": {"face": "(1 1 1)", "termination": "half a plane of Ga, with Ga at 0.13 Å beneath it as cut"}, "method": {"name": "r²SCAN on a slab, with HSE06 for the band edges that are marked so", "program": "dft", "known_error": "In our tests on ten faces, ionisation energies were on average 0.4 eV off in HSE06 and 0.8 in r²SCAN, and up to 1.1 and 1.7 too low (MgO), and seven faces' affinities 0.3 and 0.4 eV off on average, and up to 0.9 and 1.2; the surface energy is untested."}, "notes": ["The band edges given are the crystal's own.", "The surface stress is rough: in our test on one face of a metal, it went from 0.8 to 1.9 N/m with the mesh and the thickness.", "The cut leaves half of one plane on each side, and a face that ends in a whole plane can have very different values.", "The cut breaks 18.8 Ga–Ga (2.54 to 3.05 Å), 13.5 Ir–Ga (2.45 to 2.59 Å) and 1.3 Ir–Ir (2.96 Å) bonds per nm², for the two new faces together.", "The slab is bare and stoichiometric. A learned potential (PET-OMat) chose its cut and starting positions, from which r²SCAN relaxed it, with its middle held. A reconstruction may have been missed.", "The remaining notes are on the crystal's structure and ground state.", "In an intermetallic compound, boride, carbide or silicide of a transition metal, the gap in r²SCAN can be too wide as well as too narrow.", "With spin–orbit coupling a gap in r²SCAN is usually too narrow, so it needn't be nearer the real one than the gap without."], "caution": "Some of these results are doubtful; see the notes after them.", "values": {"surface_energy_J_per_m2": 0.83, "ionisation_energy_eV": 4.59, "electron_affinity_eV": 4.41, "ionisation_energy_hse06_eV": 4.58, "electron_affinity_hse06_eV": 4.41, "work_function_eV": 4.47, "gap_at_face_eV": 0.0, "tensile_surface_stress_averaged_over_directions_N_per_m": 2.4, "outer_atoms_move_out_from_slab_middle_A": {"Ga": -0.76}}, "structure": {"cell": {"a": 6.519, "c": 6.61}, "sites": [["Ir", "4f", 0.1603, 0.1603, 0], ["Ga", "4c", 0, 0.5, 0], ["Ga", "8j", 0.3623, 0.3623, 0.2414]], "relaxed_in": "r²SCAN", "starting_structure": "a calculated one from the Materials Project", "slab": {"atoms": 80, "thickness_A": 18.9, "surface_cell": {"a": 9.22, "b": 9.28, "gamma": 60.2}}}, "ground_state": {"method": "r²SCAN", "program": "dft", "energy_above_hull_meV_per_atom": 31, "magnetic_order": "none"}, "notes_on_the_results": {"notes": ["Relaxing forms new Ir–Ga bonds of 2.66 Å in place of severed ones.", "It moves Ga atoms by up to 2.6 Å, so the values are of a face that has rearranged, and may no longer end as it was cut.", "The face has states of its own at the Fermi level. Moments or a larger reconstruction could open a gap and lower the energy.", "The band edges in HSE06 rest on its gap for the crystal, of 0.17 eV. In our tests on eight semiconductors of Ru or Ir, HSE06's gaps were 0.3 eV wider than measured on average, and r²SCAN's were the nearer in six.", "HSE06 was run on a mesh that is coarse for a slab with no gap, so its band edges are less sure.", "The values leave out spin–orbit coupling, which takes the crystal's gap from 0.19 to 0.00 eV, and can move both band edges. If it inverts the bands, the real face may have states that cross the gap.", "Another cut of this face gives 0.85 J/m².", "The remaining notes are on the crystal's structure and ground state.", "Another structure of this formula, one built by analogy with a form of IrIn₃, in space group Pnma, lies 23 meV per atom below the crystal.", "Spin–orbit coupling takes the ground state's density of states at the Fermi level from 0.00 to 0.03 per eV per atom."]}, "run_times": {"this_property": ["The learned potential PET-OMat, first guess at the structure, which DFT may not use (16 atoms): 9 s on 4 vCPUs (AMD EPYC).", "The learned potential PET-OMat, screening and relaxations of candidate slabs, 3 runs (at most 128 atoms): from 73 s (1 face) to 15 min (13 faces) on 16 vCPUs, summing to 18 min.", "r²SCAN relaxation in a fixed cell, 14 runs (cell with vacuum): from 35 s (32 atoms, 16 k-points, 7 steps) to 3.1 min (64 atoms, 8 k-points, 16 steps) on 16 vCPUs, summing to 28 min.", "r²SCAN single point, 23 runs: from 14 s (16 atoms, 810 k-points) to 2.8 min (80 atoms, 36 k-points, cell with vacuum) on 16 vCPUs, summing to 25 min.", "r²SCAN single point, 3 runs (16 atoms): from 20 s (150 k-points) to 43 s (144 k-points) on 4 vCPUs (AMD EPYC), summing to 89 s.", "HSE06 single point with band energies, 3 runs (16 atoms, 54 k-points): from 42 s to 44 s (both of those: bands at 3 k-points) on 16 vCPUs (AMD EPYC), summing to 2.2 min.", "r²SCAN single point with band energies, 2 runs (16 atoms, bands at 1 k-point): 12 s (54 k-points) and 14 s (5×5×5 k-mesh) on 4 vCPUs (AMD EPYC).", "r²SCAN single point with band energies, 3 runs (cell with vacuum): from 2.5 min (48 atoms, 81 k-points, bands at 13 k-points) to 3.7 min (96 atoms, 15 k-points, bands at 14 k-points) on 16 vCPUs (AMD EPYC), summing to 9.9 min.", "HSE06 single point, 5 runs (cell with vacuum): from 2.7 min (32 atoms, 16 k-points) to 8.0 min (64 atoms, 6 k-points) on 16 vCPUs (AMD EPYC), summing to 24 min.", "Together these used 29 vCPU-hours.", "These runs were for 5 cuts of its faces together."]}}